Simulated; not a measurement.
{"formula": "ZrTi3Mn2", "space_group": "P4/mmm", "property": "magnetocrystalline anisotropy and orbital moments", "method": {"name": "r²SCAN with spin–orbit coupling, in the projected form, by second variation, summed by tetrahedra", "program": "dft", "known_error": "On 20 ferromagnetic metals in our tests, given their measured structures and orders, it had the measured easy direction for 16 and the anisotropy constant within a factor of two for 10, but another order can reverse its sign. r²SCAN has no unique form for spins that can tilt. On 60 random magnets with small cells, in the DFT code but with smearing, older PAW data and coarser k-meshes, the spin–orbit part in its multicollinear form, which we trust less, differed from the projected form's by a median of 21%, and had the other sign for 6. In the projected form, second variation came within 10% of self-consistent runs for 56 of the 58 of those that had both."}, "notes": ["The anisotropy is for 0 K, and includes the dipolar energy. We haven't tested the orbital moments against measurements.", "An element's sites are numbered as they come in the structure.", "The remaining notes are on the crystal's structure and ground state.", "r²SCAN can give a metal moments that are too large, or that the real one lacks, and can choose the wrong order."], "caution": "The crystal's structure or ground state is in some doubt; see the notes after the results.", "structure": {"cell": {"a": 3.024, "c": 10.24}, "sites": [["Zr", "1a", 0, 0, 0], ["Ti", "1d", 0.5, 0.5, 0.5], ["Ti", "2h", 0.5, 0.5, 0.2183], ["Mn", "2g", 0, 0, 0.3516]], "relaxed_in": "r²SCAN", "starting_structure": "a calculated one from the Alexandria database"}, "values": {"anisotropy_constant_MJ_per_m3": -0.16, "anisotropy_energy_meV_per_magnetic_atom": -0.047, "easy_plane_at_right_angles_to": "c", "direction_is_clear_of_the_k_point_error": true, "spin_magnetisation_T": 0.06, "orbital_moments_μB": {"spins along c": {"Ti1": -0.01, "Ti2": -0.007, "Mn": 0.011}, "spins along a": {"Ti1": -0.009, "Ti2": -0.009, "Mn": 0.013}}}, "ground_state": {"method": "r²SCAN", "program": "dft", "energy_above_hull_meV_per_atom": 56, "magnetic_order": "ferrimagnetic"}, "notes_on_the_results": {"notes": ["Spin–orbit coupling is added to the collinear state by second variation. In r²SCAN the spin moments within atomic spheres are Ti1 −0.57; Ti2 −0.30 and −0.55; Mn 1.27 and 1.19 μB. The magnetic atoms are taken to be those of Mn.", "The spins lie in the plane at right angles to c. Along c they cost 0.047 meV per magnetic atom more, so K = −0.161 MJ/m³, to within about 0.044 from the k-points and how they are summed.", "In meV per magnetic atom, the energy along a less that along c is made of −0.0335 from spin–orbit coupling in second variation with smearing, −0.0083 from removing the smearing and −0.0051 from the dipolar fields between the atoms (without a sample's shape). Half the change in each element's spin–orbit energy is Zr −0.0136, Ti −0.0054, Mn −0.0155. That splits what two elements cause together equally between them, and would add up to the first part if second order were exact.", "Orbital moments are means over a site's atoms, projected on orthogonalised (Löwdin) atomic orbitals, in second variation, and positive where parallel to the atom's spin.", "The anisotropy field 2|K|/M would be 6.8 T, but no field, magnetic hardness or energy product is given as a value where μ₀M is under 0.2 T.", "The dipolar part is summed over the spin density of the run without spin–orbit coupling. It leaves out each atom's field on itself, taking an atom to be all the points that lie nearest to it.", "In its projected form, r²SCAN sees the spin density only along the direction that is being tested, so a tilt of the spins away from that direction has no exchange field.", "The finest k-mesh has 3,456 points. The directions' energies are summed on it by tetrahedra, which have no smearing but converge more slowly with the k-mesh. The density, the spin and orbital moments and the elements' shares have a Gaussian smearing of 0.1 eV. The PAW data and the cutoff, of 528 eV, are the defaults of the DFT code.", "The remaining notes are on the crystal's structure and ground state.", "In its magnetic order, a distortion shifts atoms by up to 0.02 Å, which is averaged out in the structure that is given."]}, "run_times": {"this_property": ["r²SCAN single point (6 atoms, 432 k-points, spin-polarised): 34 s on 4 vCPUs (Intel Xeon).", "NumPy and SciPy, dipolar sum over the spin density: 3 s on 4 vCPUs (Intel Xeon).", "r²SCAN single point with force-theorem magnetic anisotropy, continued from the converged state (6 atoms, 432 k-points, 3,456-point k-mesh for the non-self-consistent bands, spin-polarised): 2.5 min on 4 vCPUs (Intel Xeon).", "Together these used 12 vCPU-minutes."]}}